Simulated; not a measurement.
{"formula": "DyTmAg2Te4", "space_group": "Cmm2", "property": "relaxed structure and formation energy", "method": {"name": "r²SCAN+rVV10", "program": "our DFT code"}, "notes": ["A learned potential took the relaxation's first steps, and DFT finished it. No distortion of lower symmetry was looked for, except any that an order of spins or orbitals brings, so the crystal may be unstable against one.", "The values with spin–orbit coupling rest on a further run, with no atom moved. All the others leave it out. In our tests on six compounds, our DFT code and VASP differed by 0.01 eV per atom on average in the coupling's effect on the formation energy.", "The hull is built from a list of measured and predicted phases of these elements, in the same method. Most of those were relaxed by a learned potential and then loosely by DFT, which in a few left the potential's cell as it was.", "A label such as Te1 counts that element's sites, in the structure's order.", "Our list of phases has no other structure of this formula, so none was compared.", "Dy and Tm are calculated as trivalent, with their 4f electrons held in the core, so those moments and levels are left out. Their PAW files are pslibrary's, regenerated with an added f projector that was set by agreement with VASP.", "Holding 4f in the core leaves false steps in formation energy from one lanthanide to the next. The energy above the hull mostly cancels these steps. A frozen 4f shell overstates the lanthanides' contraction. In our r²SCAN tests against measured cells, insulators' volumes were typically 2% too large with Pr or Nd and 1 to 2% too small with Dy to Tm, against 0.5% too large with Y, La or Lu. Tm's empty 4f level may really lie below the conduction band, and narrow the gap.", "r²SCAN+rVV10 puts Cu's and Ag's filled d levels too high, so such a compound's gap is typically 0.6 to 1.1 eV too narrow, and can close.", "Its values with spin–orbit coupling are our DFT code's without it, plus the changes that VASP finds in r²SCAN, since our DFT code can't add it with our PAW files that hold 4f electrons in the core."], "structure": {"cell": {"a": 9.99, "b": 9.996, "c": 4.594}, "sites": [["Ag", "4c", 0.25, 0.25, 0], ["Dy", "2a", 0, 0, 0.1937], ["Tm", "2b", 0, 0.5, 0.8011], ["Te", "4d", 0.2992, 0, 0.2881], ["Te", "4e", 0, 0.2046, 0.7072]], "relaxed_in": "r²SCAN+rVV10", "before_relaxation": {"source": "a calculated one from the Open Quantum Materials Database", "space_group": "Cmm2", "cell": {"a": 10.016, "b": 10.043, "c": 4.697}, "sites": [["Ag", "4c", 0.25, 0.25, 0], ["Dy", "2a", 0, 0, 0.195], ["Tm", "2b", 0, 0.5, 0.8036], ["Te", "4d", 0.3006, 0, 0.2887], ["Te", "4e", 0, 0.2031, 0.7093]]}}, "values": {"formation_energy_eV_per_atom": -1.065, "energy_above_hull_meV_per_atom": 0, "band_gap_eV": 1.03, "gap_is_direct": false, "least_direct_gap_eV": 1.07, "density_g_per_cm3": 7.65, "volume_Å3_per_atom": 28.68, "magnetic_order_without_4f_moments": "none", "formation_energy_with_spin_orbit_eV_per_atom": -1.051, "band_gap_with_spin_orbit_eV": 0.97, "least_direct_gap_with_spin_orbit_eV": 1.0, "dimensions_of_bonding": 3, "is_polar": true, "nearest_neighbours_Å": {"Ag–Te": 2.87, "Tm–Te": 2.98, "Dy–Te": 3.02}, "neighbours": {"Ag": "4 Te at 2.87 Å, 2 Dy at 3.64 Å and 2 Tm at 3.65 Å [AgTe₄ tetrahedron, angles 102 to 125°]", "Dy": "6 Te (2 at 3.02, 2 at 3.03 and 2 at 3.12 Å) and 4 Ag at 3.64 Å [DyTe₆ octahedron, angles 82 to 97°]", "Tm": "6 Te (2 at 2.98, 2 at 3.01 and 2 at 3.09 Å) [TmTe₆ octahedron, angles 81 to 98°]", "Te1": "2 Ag at 2.87 Å, 2 Tm at 3.01 and 3.09 Å and 1 Dy at 3.02 Å", "Te2": "2 Ag at 2.87 Å, 1 Tm at 2.98 Å and 2 Dy at 3.03 and 3.12 Å"}, "lowest_mixture_of_other_formulas": [{"formula": "DyAgTe2", "space_group": "P-42_1m", "share_of_atoms": 0.5, "formation_energy_eV_per_atom": -1.078, "structure_is_from": "the Materials Project"}, {"formula": "Tm2Te3", "space_group": "Fddd", "share_of_atoms": 0.312, "formation_energy_eV_per_atom": -1.635, "structure_is_from": "the Materials Project"}, {"formula": "Ag2Te", "space_group": "P2_1/c", "share_of_atoms": 0.188, "formation_energy_eV_per_atom": -0.081, "structure_is_from": "the Materials Project"}], "energy_above_that_mixture_meV_per_atom": 0}, "notes_on_the_results": {"notes": ["Through its 4 Te, Ag shares edges with 2 Dy and 2 Tm, and corners with 4 Ag (Ag–Te–Ag 121°), 2 Dy and 2 Tm. Through its 6 Te, Dy shares edges with 4 Ag and 2 Dy, and corners with 4 Ag and 8 Tm. Through its 6 Te, Tm shares edges with 4 Ag and 2 Tm, and corners with 4 Ag and 8 Dy.", "The formation energy is relative to fcc Ag, hcp Dy (taken without spin, though weak 5d moments would lower that metal by about 20 meV per atom in r²SCAN with 4f frozen), hcp Tm (taken without spin, though weak 5d moments would lower that metal by about 25 meV per atom in r²SCAN with 4f frozen) and trigonal Te.", "No moments survive from a start with parallel spins.", "The band gap is indirect, from Γ to a point near k = (0, 0, 0.06). At their nearest, the two edges' k-points lie 0.08 Å⁻¹ apart. The least direct gap lies at a point near k = (0, 0, 0.04). Here k is in the reciprocal axes of the conventional cell.", "In VASP's r²SCAN, the gap with spin–orbit coupling is 1.00 eV, against 1.06 eV without it."], "on_the_method": {"known_error": "On compounds with a large volume per atom in our tests, it missed measured formation enthalpies by 0.06 eV per atom and volumes by 1.7% on average. Its competing phases and elements may have used any of our builds. Put on one zero, their energies agreed within 0.13 meV per atom in nine of ten, but about one magnetic run in fifty ended in another state."}}, "run_times": {"relaxation_and_ground_state": ["The learned potential PET-OMat, first guess at the structure, which DFT may not use (8 atoms): 11 s on 4 vCPUs (AMD EPYC).", "Our DFT code, r²SCAN+rVV10 single point, 2 runs (8 atoms): 17 s (48 k-points, spin-polarised) and 19 s (168 k-points) on 4 vCPUs (Intel Xeon).", "Our DFT code, r²SCAN+rVV10 relaxation (8 atoms, 48 k-points, 5 steps): 21 s on 4 vCPUs (Intel Xeon).", "Our DFT code, r²SCAN+rVV10 single point with band energies, 4 runs (8 atoms, 48 k-points): from 12 s (bands at 11 k-points) to 72 s (bands at 60 k-points) on 4 vCPUs (Intel Xeon), summing to 2.1 min."]}}